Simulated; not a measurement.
{"fragment": "Al(CH3)2Cl", "formula": "AlC2H6Cl", "covered_by": "CH3CH(CH3)O*, 5 in the cell, or 3.7 a nm²", "face": "γ-TiAl(110)", "about": "Part of a network of reactions for the thermal atomic layer deposition of TiAl on itself. The slab was cut from the crystal at rev-vdW-DF2's lattice (a = 2.808, c = 4.064 Å), and is 8.4 Å thick, with its lowest 57% of atoms held and Al outermost. Its indices are those of the usual four-atom cell, whose a is √2 times that one. In rev-vdW-DF2 it had the lowest surface energy, by only 1 to 3%, of 8 endings of 5 low-index faces that aren't polar, each in its smallest cell, at chemical potentials midway between those of the film's equilibria with its two neighbouring solids. In rev-vdW-DF2's tests of this slab with Cl, CO and an adatom, a finer k-mesh than the energies' moved an energy of adsorption by up to 0.02 eV (1.3%), a wider cell (where the site was the same) by 0.02 eV (1.4%), and more held layers by 0.09 eV (6.0%), where the percentages are of those energies' mean size. The film is taken to be this form of the crystal, though it may grow in another, or be amorphous. The clean slab has no moment in rev-vdW-DF2, but r²SCAN+rVV10 has a magnetic state that is 5 meV an atom lower, which isn't used.", "method": "Plane-wave PAW DFT in our DFT code. rev-vdW-DF2 made the structures and vibrations, from starts that learned potentials proposed, and r²SCAN+rVV10, optB88-vdW and RPBE are single points on those structures. optB88-vdW is close kin to rev-vdW-DF2, so their agreement shows little. RPBE has no dispersion, so it binds large fragments too weakly, to the slab and to each other. A star marks what is adsorbed. Energies are electronic, with no zero-point energy unless they say so. PET-MAD ran with D3 dispersion. The slab is Al48Ti36, with its lowest 48 atoms held, in a cell of 1.37 nm² by 32.5 Å, with a dipole correction. Its k-mesh is 2×2 shifted for structures and 3×3 for energies, which are extrapolated from a Gaussian smearing of 0.2 eV. Each energy had a search for lower electronic states. rev-vdW-DF2's also tested for a magnet, and the other methods have spin only where it found one. In a bond or a structure the slab's atoms are marked (s) and the layer's (l), and z is from the slab's highest atom under the layer alone. Atoms count as bonded within 1.22 times the sum of their covalent radii plus 0.1 Å, and hollows of different stacking aren't told apart. Wavenumbers are with the slab held still, so by the reduced mass the stretch of a bond to one of its atoms is too low, by up to about half where that atom is much the lighter. The layer is held still too, so the stretch of a heavy atom's bond to one of its light atoms can be several times too low. The layer's copies are spectators, and whatever the equation names is added to them. Every structure has that same count, which stay whole on the slab but are arranged anew, and its energy is taken against the layer alone, as its own search arranged it, which needn't be the lowest way. What is added can squeeze the spectators into the rest of a small cell, which can cost more than on a wide face at this coverage. Only a metal atom that is added, bare or in a complex, may bond to spectators, and not if one of its ligands is their like. Any other bond to one counts as another species, and so as another step. Whether such a layer would form, or last at a process's temperature, isn't tested here.", "the_layer_alone_in_rev-vdW-DF2": {"copies_by_their_bonds": {"O to 2 Al": 5}}, "known_errors": ["Against 9 binding energies of H, O and small molecules on Ru, Rh and Ir, derived from measurements, the mean absolute error was 0.33 eV (29% of the mean size) in rev-vdW-DF2, 0.49 (43%) in r²SCAN+rVV10, 0.33 (29%) in optB88-vdW and 0.29 (25%) in RPBE. In rev-vdW-DF2, all of them were too strong. RPBE's error is mostly that of NH₃ and two alkanes, which it binds too weakly or not at all. In rev-vdW-DF2, 7 differences between them of over 0.2 eV (0.61 on average) were 25% off, and 100% had the right sign. So rev-vdW-DF2 missed our pass mark (0.2 eV and 25%, with differences under 50% off and 85% right in sign). Trends between faces are barely tested. No measured case had a halogen, a precursor or a large ligand, or was on Mo or a compound.", "In all 26 whole reactions that were checked against tabulated enthalpies (of metal halides, carbonyls and RuO₄), all four methods put the way from the gaseous precursor to the film too far uphill, by a mean 1.6 to 1.9 eV a molecule (47% to 57% of the mean size). Their spread doesn't show this error, and how it's shared among the steps is unknown.", "That check is of clean faces. Among spectators only two values were checked, water's binding among O on Ru and CO's barrier to burning among O on Rh (with 0.44 of a layer, against the measured 0.5), and the mean absolute error was 0.18 eV (20% of the mean size) in rev-vdW-DF2, 0.33 (37%) in r²SCAN+rVV10, 0.18 (21%) in optB88-vdW and 0.27 (30%) in RPBE. These are too few for a pass.", "A lower arrangement may exist. A fragment that is no step's reactant has seldom had such a start.", "Of 161 random states and tops on covered faces, a search twice as long from another seed found one lower by over 0.1 eV for 29 (18%), by 1.12 eV at most, and only a higher one for 25. It found one for 1 of the 2 that had none.", "In 14 random cases with no spin in the narrower cells, VASP's r²SCAN+rVV10 gave the saddles' heights over their two ends within 0.008 eV of this program's on average (1.0% of their mean size), and 0.04 eV at worst."], "search": "The learned potential PET-MAD relaxed 56 starts, and then 32 changes to the lowest. The starts brought the free molecule down onto the layer or into a hole in it, or took its poses from the clean face, so a lower form may lie behind a barrier. Some were set aside, as it broke up (4 starts). Another learned potential relaxed the lowest again. DFT relaxed 6 of the proposed structures.", "reaction": "Al(CH3)2Cl(g) → Al(CH3)2Cl*", "its_energy_eV": {"covered": {"rev-vdW-DF2": -0.47, "r²SCAN+rVV10": -0.51, "optB88-vdW": -0.64, "RPBE": 0.42, "range": "1.06 eV, 208% of their mean size (0.17 eV without RPBE)", "signs": "differ, but only by RPBE's"}, "clean": {"rev-vdW-DF2": -1.3, "r²SCAN+rVV10": -1.48, "optB88-vdW": -1.29, "RPBE": -0.5}}, "rise_from_the_clean_face_eV": {"rev-vdW-DF2": 0.83, "r²SCAN+rVV10": 0.98, "optB88-vdW": 0.65, "RPBE": 0.92, "range": "0.33 eV, 39% of their mean size (0.33 eV without RPBE)", "signs": "agree"}, "in_rev-vdW-DF2": {"bonded": "it lies clear of the slab", "bonded_on_the_clean_face": "Al to 4 Al and 1 Ti; C to 1 Al; Cl to 1 Al", "bonds_to_the_slab_Å": "none, and the nearest contact is 3.28 Å", "own_bonds_Å": {"Al1–C2": 1.95, "Al1–C6": 1.95, "Al1–Cl10": 2.14}, "bader_charge_e": -0.03, "bader_charges_e": {"Al1": 2.25, "C2": -0.77, "C6": -0.73, "Cl10": -0.82}, "work_function_eV": {"the_layer_alone": 2.9, "with_it": 3.17}, "wavenumbers_cm-1": "17 24 36 42 61 83 94 106 161 164 180 429 571 581 629 678 704 725 1179 1186 1388 1391 1400 1403 2915 2933 2984 3003 3017 3017", "to_the_nearest_spectators_Å": ["H3–H(l) 2.41", "H4–H(l) 2.63", "Al1–H(l) 2.78"], "structure_Å": "Al1 0.00 0.00 5.10; C2 -0.70 -0.72 3.43; H3 -1.78 -0.51 3.33; H4 -0.54 -1.80 3.32; H5 -0.21 -0.23 2.56; C6 1.19 -0.87 6.37; H7 0.75 -0.89 7.38; H8 2.14 -0.32 6.46; H9 1.43 -1.90 6.08; Cl10 -0.67 1.95 5.63; H(l) -3.65 0.05 1.92; H(l) -2.54 -3.36 2.64; H(l) 2.00 1.24 3.62"}, "notes": ["Al(CH3)2Cl* is bound differently on the clean face (Al to 4 Al and 1 Ti; C to 1 Al; Cl to 1 Al), so the two faces' values are of unlike states."], "doubts": ["Some of these results are doubtful; see the notes after them."], "notes_on_the_results": {"doubts": ["In rev-vdW-DF2 2 of 6 starts of Al(CH3)2Cl* didn't stay as they were. The lowest of those became Al(CH3)Cl* + CH3*, 0.12 eV above the given state, which may be short-lived."]}, "run_times": ["a search for a fragment's layers with the learned potential PET-MAD (216 atoms): 9,014 s on 16 vCPUs (AMD EPYC).", "anneals by molecular dynamics, and relaxations with a learned potential, and not DFT (139 atoms): 135 s on one shared H100.", "relaxations with a learned potential, and not DFT, 2 runs (139 to 149 atoms): 2 to 3 s each on one shared H100.", "rev-vdW-DF2 relaxation of a slab in our DFT code, 11 runs (139 to 149 atoms): 194 to 909 s each on 16 vCPUs (AMD EPYC, Intel Xeon).", "rev-vdW-DF2 single point on a slab in our DFT code, with a search for lower electronic states, 6 runs (139 to 149 atoms): 36 to 886 s each on 16 vCPUs (AMD EPYC, Intel Xeon).", "a search for a fragment's poses with the learned potential PET-MAD (94 atoms): 450 s on 16 vCPUs (AMD EPYC).", "a search for a fragment's poses among spectators with the learned potential PET-MAD (149 atoms): 1,793 s on 16 vCPUs (AMD EPYC).", "r²SCAN+rVV10 single point on a slab in our DFT code, with a search for lower electronic states, 4 runs (139 to 149 atoms): 208 to 386 s each on 16 vCPUs (AMD EPYC, Intel Xeon).", "optB88-vdW single point on a slab in our DFT code, with a search for lower electronic states, 4 runs (139 to 149 atoms): 64 to 89 s each on 16 vCPUs (AMD EPYC).", "RPBE single point on a slab in our DFT code, with a search for lower electronic states, 4 runs (139 to 149 atoms): 66 to 121 s each on 16 vCPUs (AMD EPYC, Intel Xeon).", "rev-vdW-DF2 force constants of an adsorbate by finite differences in our DFT code, 2 runs (149 atoms): 845 to 879 s each on 16 vCPUs (AMD EPYC, Intel Xeon).", "rev-vdW-DF2 relaxation with a molecule's height held in our DFT code, with the learned potential PET-MAD choosing the steps (149 atoms): 99 s on 16 vCPUs (AMD EPYC)."]}